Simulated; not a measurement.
{"formula": "TlBi3O4Br2", "space_group": "Amm2", "property": "refractive index and optical absorption", "method": {"name": "r²SCAN by independent particles, moved to HSE06's gap, without excitons, local fields, phonons or spin–orbit coupling", "program": "dft", "known_error": "In our tests on 54 crystals with direct gaps over 1.2 eV, it missed the refractive index measured below the gap by 3% on average, while Abbe numbers were about a quarter too high, and absorption near the edge was often only half the measured."}, "notes": ["If p, d or f levels of Tl and Bi form a band edge, spin–orbit coupling mixes them, which can brighten a weak or forbidden transition, though not one that parity forbids, and can shrink the spread between polarisations.", "The onsets share the error of HSE06's gap. In our tests on ten halides of Tl or Pb, HSE06 without spin–orbit coupling missed the measured gap by 0.3 eV on average, either way.", "In our tests on five halides of Tl or Pb, HSE06's gap with the coupling was 0.4 to 1.0 eV narrower than the measured one.", "The remaining notes are on the crystal's structure and ground state.", "The gap in r²SCAN is typically 20 to 30% too narrow, by our tests.", "With spin–orbit coupling a gap in r²SCAN is usually too narrow, so it needn't be nearer the real one than the gap without."], "caution": "Some of these results are doubtful; see the notes after them.", "values": {"refractive_index_at_long_wavelengths": 2.34, "electronic_permittivity": 5.47, "refractive_index_at_589_nm": 2.46, "refractive_index_at_589_nm_by_polarisation": {"along a": 2.51, "along b": 2.51, "along c": 2.36}, "birefringence_at_long_wavelengths": 0.132, "birefringence_at_589_nm": 0.15, "abbe_number": null, "onset_of_direct_absorption_at_1_per_μm_eV": 2.98, "onset_above_band_gap_eV": 0.64, "onset_of_direct_absorption_at_10_per_μm_eV": 3.94, "direct_absorption_at_589_nm_per_μm": 0, "efficiency_of_an_ideal_solar_cell_0.5_μm_thick_by_direct_absorption_percent": 3.6}, "structure": {"cell": {"a": 5.636, "b": 5.622, "c": 13.463}, "sites": [["Tl", "2a", 0, 0, 0], ["Bi", "2a", 0, 0, 0.2895], ["Bi", "2b", 0.5, 0, 0.4543], ["Bi", "2b", 0.5, 0, 0.7901], ["O", "8f", 0.2617, 0.2382, 0.3715], ["Br", "2a", 0, 0, 0.6555], ["Br", "2b", 0.5, 0, 0.1427]], "relaxed_in": "r²SCAN", "starting_structure": "a calculated one, made by putting other elements into a structure from the Materials Project or the Crystallography Open Database and relaxing it with the learned potential PET-OMat"}, "ground_state": {"method": "r²SCAN", "program": "dft", "energy_above_hull_meV_per_atom": 9, "magnetic_order": "none"}, "notes_on_the_results": {"notes": ["Every transition is moved up by 0.47 eV, which makes the least direct gap 2.91 eV, as in HSE06. The band gap in HSE06 is 2.34 eV, and without phonons nothing is absorbed between the two.", "The transition across r²SCAN's least direct gap, at Γ, is weak: its Kane energy 2|p|²/m is 0.94 eV, as a mean over polarisations (0.00 along a, 0.00 along b and 2.8 along c). The first transition at that point whose mean Kane energy is 1 eV or more lies 0.88 eV higher.", "Some polarisation reaches 1 per μm at 2.92 eV, and at 3.21 eV all of them do, a spread of 0.29 eV. By axis, it is first reached at 3.16 eV along a, 3.21 eV along b and 2.92 eV along c.", "Up to 10 eV, the mean ε₂, smoothed by 0.1 eV, has peaks of 8.2 at 5.2 eV, 8.7 at 5.8 eV and 7.7 at 7.3 eV.", "The mean index rises by 0.1051 from 656 to 486 nm, for an Abbe number of 13.9, which doesn't count, since with phonons the crystal would absorb some of that light across its indirect gap.", "Sunlight (AM1.5G) offers 8.4 mA/cm² above the band gap of 2.34 eV, of which a film 500 nm thick on a mirror, with no reflection at its front, absorbs 2.0 by direct transitions. With only the radiative loss of a perfect absorber with that gap, a film's efficiency would be 3.6%. With so indirect a gap a real film also absorbs with a phonon's help, as silicon does, and could be far more efficient.", "Spin–orbit coupling, which is left out, narrows the least direct gap by 0.31 eV, and may move the onsets by as much. A solar cell's efficiency could be far from this one."]}, "run_times": {"this_property": ["HSE06 single point with band energies (10 atoms, 48 k-points, bands at 1 k-point): 20 s on 16 vCPUs (Intel Xeon).", "r²SCAN single point with independent-particle optics (10 atoms, 96 k-points, 48-point k-mesh for the optics, 89 bands, k·p interpolation between the k-points): 34 s on 4 vCPUs (AMD EPYC).", "r²SCAN single point with independent-particle optics (10 atoms, 96 k-points, 1 k-point for the optics, 17 empty bands): 15 s on 4 vCPUs (AMD EPYC).", "Together these used 8.6 vCPU-minutes."]}}